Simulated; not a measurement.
{"formula": "Sr2PbO4", "space_group": "Pbam", "property": "surface energy and band edges", "of": {"face": "(0 1 0)", "terminations": ["Sr, with O at 0.12 Å beneath it as cut", "O, with Pb at 0.52 Å beneath it as cut"]}, "method": {"name": "r²SCAN on a slab, with HSE06 for the band edges that are marked so", "program": "dft", "known_error": "In our tests on ten faces, ionisation energies were on average 0.4 eV off in HSE06 and 0.8 in r²SCAN, and up to 1.1 and 1.7 too low (MgO), and seven faces' affinities 0.3 and 0.4 eV off on average, and up to 0.9 and 1.2; the surface energy is untested."}, "notes": ["The band edges are the crystal's own, and leave out the face's states in the gap, which either side may hold.", "The cut breaks 13.8 Sr–O (2.53 to 2.87 Å) and 4.6 Pb–O (2.12 Å) bonds per nm², for the two new faces together.", "The slab's two sides differ, so its energy and stress are their means, and any pair of numbers is in the order of the terminations.", "The slab is bare and stoichiometric. A learned potential (PET-OMat) chose its cut and starting positions, from which r²SCAN relaxed it, with its middle held. A reconstruction may have been missed.", "The remaining notes are on the crystal's structure and ground state.", "The gap in r²SCAN is typically 20 to 30% too narrow, by our tests."], "caution": "Some of these results are doubtful; see the notes after them.", "structure": {"cell": {"a": 6.168, "b": 10.132, "c": 3.512}, "sites": [["Sr", "4g", 0.0742, 0.3191, 0], ["Pb", "2b", 0, 0, 0.5], ["O", "4g", 0.2247, 0.0508, 0], ["O", "4h", 0.1329, 0.8072, 0.5]], "relaxed_in": "r²SCAN", "starting_structure": "a measured one from the Crystallography Open Database", "slab": {"atoms": 42, "thickness_A": 30.4, "surface_cell": {"a": 3.51, "b": 6.17, "gamma": 90.0}}}, "values": {"mean_surface_energy_J_per_m2": 1.17, "ionisation_energy_eV": [4.57, 6.66], "electron_affinity_eV": [2.7, 4.79], "ionisation_energy_hse06_eV": [5.11, 7.1], "electron_affinity_hse06_eV": [2.48, 4.47], "filled_surface_states_above_valence_top_eV": 0.72, "empty_surface_states_below_conduction_bottom_eV": 0.78, "mean_tensile_surface_stress_averaged_over_directions_N_per_m": 0.4, "outer_atoms_move_out_from_slab_middle_A": [{"Sr": -0.17}, {"O": -0.02}]}, "ground_state": {"method": "r²SCAN", "program": "dft", "energy_above_hull_meV_per_atom": 0, "magnetic_order": "none"}, "notes_on_the_results": {"notes": ["The slab has a gap of at most 0.4 eV, because its faces have states of their own or charge passes between them. Moments or a larger reconstruction could widen the gap and lower the energy.", "The values leave out spin–orbit coupling, which takes the crystal's gap from 1.87 to 1.88 eV, and can move both band edges.", "Another cut of this face gives 1.22 J/m².", "The remaining notes are on the crystal's structure and ground state.", "Learned potentials relaxed some other structures of this formula and put them higher, and DFT didn't calculate them, so one may still be lower."]}, "run_times": {"this_property": ["The learned potential PET-OMat, first guess at the structure, which DFT may not use (14 atoms): 9 s on 4 vCPUs (AMD EPYC).", "The learned potential PET-OMat, screening and relaxations of candidate slabs, 3 runs (at most 128 atoms): from 52 s (1 face) to 5.0 min (13 faces) on 16 vCPUs, summing to 7.1 min.", "r²SCAN relaxation in a fixed cell (56 atoms, 6 k-points, cell with vacuum, 5 steps): 2.1 min on 4 vCPUs (Intel Xeon 6975P-C).", "r²SCAN single point, 3 runs: from 5 s (14 atoms, 54 k-points) to 1.8 min (56 atoms, 6 k-points, cell with vacuum) on 4 vCPUs, summing to 2.1 min.", "r²SCAN relaxation in a fixed cell, 7 runs (cell with vacuum): from 20 s (28 atoms, 15 k-points, 5 steps) to 97 s (84 atoms, 6 k-points, 5 steps) on 16 vCPUs (Intel Xeon), summing to 6.6 min.", "r²SCAN single point, 9 runs (cell with vacuum): from 19 s (56 atoms, 4 k-points) to 54 s (42 atoms, 40 k-points) on 16 vCPUs (Intel Xeon), summing to 5.3 min.", "r²SCAN single point, 5 runs: from 22 s (14 atoms, 72 k-points) to 96 s (28 atoms, 15 k-points, cell with vacuum) on 4 vCPUs (Intel Xeon), summing to 4.5 min.", "r²SCAN single point with band energies, 4 runs (cell with vacuum): from 90 s (42 atoms, 24 k-points, bands at 28 k-points) to 2.4 min (84 atoms, 6 k-points, bands at 14 k-points) on 16 vCPUs (Intel Xeon), summing to 7.3 min.", "r²SCAN single point with band energies, 2 runs (14 atoms, bands at 1 k-point): 9 s (30 k-points) and 13 s (48 k-points) on 4 vCPUs (Intel Xeon).", "HSE06 single point (14 atoms, 48 k-points): 15 s on 16 vCPUs (Intel Xeon).", "HSE06 single point, 4 runs (cell with vacuum): from 24 s (28 atoms, 8 k-points) to 1.9 min (56 atoms, 4 k-points) on 16 vCPUs, summing to 4.2 min.", "Together these used 8.8 vCPU-hours.", "These runs were for 4 cuts of its faces together."]}}